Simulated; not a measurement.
{"material": "amorphous La₀.₈Zr₀.₂O₀.₉₇N₀.₄₂ on GaN", "family": "amorphous insulators on GaN and silicon carbide", "design": {"channel": "GaN", "host": "La", "guest": "Zr", "share": 0.2, "nitrogen": 0.3}, "what": "one periodic stack of partly crystallised La₀.₈Zr₀.₂O₀.₉₇N₀.₄₂ and GaN(0001), with two interfaces", "formula": "Ga120La33Zr8H18N139O46", "method": "Quenched from the melt with the learned potential PET-MAD, and partly relaxed in r²SCAN with the channel's inner planes held. The barriers use this stack's line-up, HSE06 edges for the channel, and dielectric-dependent PBE0 edges for the vibrating glass. The channel is two mirrored halves, whose backs are capped with hydrogen and face each other across a gap.", "check_against_measurements": {"summary": "Barriers for holes were compared with 18 photoemission values from three groups, mostly of simple oxides on GaN. A change of insulator within one group's values was 0.63 eV off, against 1.03 eV for predicting no change, but among the metal oxides alone it was hardly better than predicting no change. Barriers for electrons failed the same check (1.6 eV off, no better than no change), and oxynitrides, the interface's own dipole and the other properties are unchecked.", "properties": {"barrier for holes": {"bar": "missed, with an error in a change of 0.63 eV, where 0.5 was allowed and predicting no change gives 1.03", "least_change_taken_as_resolved": "0.65 eV"}}, "failed": {"barrier for electrons": "an error in a change of 1.63 eV, against a bar of 0.50 and 1.60 for predicting no change"}}, "known_limit": "Against 12 measured cases on GaN and SiC, ten of this method's conduction edges were within about 0.8 eV, as often high as low. MgO's was about 3 eV too low, and that of an oxide of Al and Ti 1.5 eV too high. So a change in the barrier for electrons between insulators was no better than predicting none.", "caveats": ["By our own rule, a cell is partly crystallised if its cations' strongest Bragg peak is over half a perfect crystal's. Glassy ones have 0.15 to 0.4 of it, and some lie between.", "The hybrid's gaps of these glasses can miss those of real films by about 2 eV either way. Silica's is 9.9 eV against a measured 8.9 (Afanas'ev and Stesmans, 2000), and MgO's barriers on GaN are 2.3 eV for holes and 0.1 for electrons, against a measured 1.2 and 2.8 (Supardan and colleagues, 2019)."], "against_photoemission": "This very pair wasn't compared. In the check's La₂O₃ on GaN, the barrier for holes is 0.97 eV below one group's measured value. Nitrogen moves the valence edge, and this design may miss by another amount.", "quench_ps": 13.8, "partly_crystallised": true, "strongest_bragg_peak_of_the_cations": 0.533, "barriers_ev": {"electrons": 0.826, "holes": -0.638}, "r2scan_gap_at_one_k_point_ev": 1.255, "largest_force_left_ev_angstrom": 0.057, "structure_from_learned_potential": {"lattice_angstrom": [[9.567, 5.524, 0.0], [-9.567, 5.524, 0.0], [0.0, 0.0, 49.099]], "sites_fractional": [["Ga", 0.0063, 0.4967, 0.572], ["Ga", 0.1859, 0.8297, 0.571], ["Ga", 0.0075, 0.0066, 0.5746], ["Ga", 0.185, 0.3413, 0.5725], ["Ga", 0.3384, 0.686, 0.5683], ["Ga", 0.3378, 0.1557, 0.5721], ["Ga", 0.4749, 0.4862, 0.5699], ["Ga", 0.666, 0.8258, 0.5738], ["Ga", 0.4852, 0.9782, 0.5692], ["Ga", 0.6631, 0.3267, 0.5636], ["Ga", 0.8298, 0.6562, 0.573], ["Ga", 0.8324, 0.1669, 0.5743], ["N", 0.1597, 0.6586, 0.5557], ["N", 0.3336, 0.998, 0.5551], ["N", 0.1753, 0.1692, 0.559], ["N", 0.3302, 0.5126, 0.5558], ["N", 0.5135, 0.8339, 0.5552], ["N", 0.4967, 0.33, 0.5583], ["N", 0.6604, 0.6522, 0.56], ["N", 0.8358, 0.9985, 0.5605], ["N", 0.659, 0.1562, 0.5591], ["N", 0.8349, 0.4924, 0.5588], ["N", 0.0048, 0.8294, 0.5627], ["N", 0.0058, 0.3286, 0.5605], ["Ga", 0.1657, 0.6658, 0.5172], ["Ga", 0.3331, 0.0002, 0.5169], ["Ga", 0.167, 0.1666, 0.5192], ["Ga", 0.3321, 0.5014, 0.5171], ["Ga", 0.5022, 0.8331, 0.5169], ["Ga", 0.4974, 0.3327, 0.5175], ["Ga", 0.6657, 0.6657, 0.5194], ["Ga", 0.8334, 0.9994, 0.5201], ["Ga", 0.6662, 0.1626, 0.518], ["Ga", 0.8361, 0.5017, 0.518], ["Ga", 0.0016, 0.834, 0.5201], ["Ga", 0.0013, 0.3325, 0.5197], ["N", 0.0, 0.5, 0.5055], ["N", 0.1667, 0.8333, 0.5055], ["N", 0.0, 0.0, 0.5055], ["N", 0.1667, 0.3333, 0.5055], ["N", 0.3333, 0.6667, 0.5055], ["N", 0.3333, 0.1667, 0.5055], ["N", 0.5, 0.5, 0.5055], ["N", 0.6667, 0.8333, 0.5055], ["N", 0.5, 0.0, 0.5055], ["N", 0.6667, 0.3333, 0.5055], ["N", 0.8333, 0.6667, 0.5055], ["N", 0.8333, 0.1667, 0.5055], ["Ga", 0.0, 0.5, 0.4657], ["Ga", 0.1667, 0.8333, 0.4657], ["Ga", 0.0, 0.0, 0.4657], ["Ga", 0.1667, 0.3333, 0.4657], ["Ga", 0.3333, 0.6667, 0.4657], ["Ga", 0.3333, 0.1667, 0.4657], ["Ga", 0.5, 0.5, 0.4657], ["Ga", 0.6667, 0.8333, 0.4657], ["Ga", 0.5, 0.0, 0.4657], ["Ga", 0.6667, 0.3333, 0.4657], ["Ga", 0.8333, 0.6667, 0.4657], ["Ga", 0.8333, 0.1667, 0.4657], ["N", 0.1667, 0.6667, 0.4526], ["N", 0.3333, 1.0, 0.4526], ["N", 0.1667, 0.1667, 0.4526], ["N", 0.3333, 0.5, 0.4526], ["N", 0.5, 0.8333, 0.4526], ["N", 0.5, 0.3333, 0.4526], ["N", 0.6667, 0.6667, 0.4526], ["N", 0.8333, 1.0, 0.4526], ["N", 0.6667, 0.1667, 0.4526], ["N", 0.8333, 0.5, 0.4526], ["N", 0.0, 0.8333, 0.4526], ["N", 1.0, 0.3333, 0.4526], ["Ga", 0.1667, 0.6667, 0.4128], ["Ga", 0.3333, 1.0, 0.4128], ["Ga", 0.1667, 0.1667, 0.4128], ["Ga", 0.3333, 0.5, 0.4128], ["Ga", 0.5, 0.8333, 0.4128], ["Ga", 0.5, 0.3333, 0.4128], ["Ga", 0.6667, 0.6667, 0.4128], ["Ga", 0.8333, 1.0, 0.4128], ["Ga", 0.6667, 0.1667, 0.4128], ["Ga", 0.8333, 0.5, 0.4128], ["Ga", 0.0, 0.8333, 0.4128], ["Ga", 1.0, 0.3333, 0.4128], ["N", 0.0, 0.5, 0.3997], ["N", 0.1667, 0.8333, 0.3997], ["N", 0.0, 0.0, 0.3997], ["N", 0.1667, 0.3333, 0.3997], ["N", 0.3333, 0.6667, 0.3997], ["N", 0.3333, 0.1667, 0.3997], ["N", 0.5, 0.5, 0.3997], ["N", 0.6667, 0.8333, 0.3997], ["N", 0.5, 0.0, 0.3997], ["N", 0.6667, 0.3333, 0.3997], ["N", 0.8333, 0.6667, 0.3997], ["N", 0.8333, 0.1667, 0.3997], ["Ga", 0.0, 0.5, 0.3599], ["Ga", 0.1667, 0.8333, 0.3599], ["Ga", 0.0, 0.0, 0.3599], ["Ga", 0.1667, 0.3333, 0.3599], ["Ga", 0.3333, 0.6667, 0.3599], ["Ga", 0.3333, 0.1667, 0.3599], ["Ga", 0.5, 0.5, 0.3599], ["Ga", 0.6667, 0.8333, 0.3599], ["Ga", 0.5, 0.0, 0.3599], ["Ga", 0.6667, 0.3333, 0.3599], ["Ga", 0.8333, 0.6667, 0.3599], ["Ga", 0.8333, 0.1667, 0.3599], ["N", 0.1667, 0.6667, 0.3468], ["N", 0.3333, 1.0, 0.3468], ["N", 0.1667, 0.1667, 0.3468], ["N", 0.3333, 0.5, 0.3468], ["N", 0.5, 0.8333, 0.3468], ["N", 0.5, 0.3333, 0.3468], ["N", 0.6667, 0.6667, 0.3468], ["N", 0.8333, 1.0, 0.3468], ["N", 0.6667, 0.1667, 0.3468], ["N", 0.8333, 0.5, 0.3468], ["N", 0.0, 0.8333, 0.3468], ["N", 1.0, 0.3333, 0.3468], ["H", 0.3333, 1.0, 0.326], ["H", 0.1667, 0.1667, 0.326], ["H", 0.3333, 0.5, 0.326], ["H", 0.5, 0.8333, 0.326], ["H", 0.6667, 0.6667, 0.326], ["H", 0.6667, 0.1667, 0.326], ["H", 0.8333, 0.5, 0.326], ["H", 0.0, 0.8333, 0.326], ["H", 1.0, 0.3333, 0.326], ["Ga", 0.0036, 0.5028, 0.0014], ["Ga", 0.1695, 0.8347, 0.0033], ["Ga", 0.9987, 0.9963, 0.9987], ["Ga", 0.1723, 0.3415, 0.0002], ["Ga", 0.3411, 0.6743, 0.9997], ["Ga", 0.3228, 0.1598, 0.0006], ["Ga", 0.5012, 0.4977, 0.9991], ["Ga", 0.6685, 0.8371, 0.9988], ["Ga", 0.5033, 0.0142, 0.9962], ["Ga", 0.675, 0.3396, 0.9988], ["Ga", 0.8376, 0.6679, 0.0106], ["Ga", 0.8365, 0.1716, 0.9996], ["N", 0.1719, 0.6678, 0.0137], ["N", 0.335, 0.0016, 0.0137], ["N", 0.1609, 0.1674, 0.013], ["N", 0.3416, 0.5075, 0.0129], ["N", 0.505, 0.8432, 0.0115], ["N", 0.4989, 0.3295, 0.0113], ["N", 0.668, 0.6674, 0.0126], ["N", 0.8349, 0.0014, 0.0121], ["N", 0.6719, 0.1739, 0.0128], ["N", 0.8373, 0.501, 0.0149], ["N", 0.0029, 0.8366, 0.015], ["N", 0.0034, 0.337, 0.0132], ["Ga", 0.1678, 0.6663, 0.0534], ["Ga", 0.3356, 0.0012, 0.0531], ["Ga", 0.1658, 0.1669, 0.0528], ["Ga", 0.3341, 0.5011, 0.0528], ["Ga", 0.5006, 0.8358, 0.0519], ["Ga", 0.5, 0.3324, 0.0522], ["Ga", 0.6635, 0.667, 0.0538], ["Ga", 0.8337, 0.0006, 0.0522], ["Ga", 0.667, 0.1668, 0.0523], ["Ga", 0.8333, 0.4966, 0.0547], ["Ga", 0.003, 0.837, 0.0548], ["Ga", 0.0002, 0.3328, 0.0529], ["N", 0.0, 0.5, 0.0659], ["N", 0.1667, 0.8333, 0.0659], ["N", 0.0, 0.0, 0.0659], ["N", 0.1667, 0.3333, 0.0659], ["N", 0.3333, 0.6667, 0.0659], ["N", 0.3333, 0.1667, 0.0659], ["N", 0.5, 0.5, 0.0659], ["N", 0.6667, 0.8333, 0.0659], ["N", 0.5, 0.0, 0.0659], ["N", 0.6667, 0.3333, 0.0659], ["N", 0.8333, 0.6667, 0.0659], ["N", 0.8333, 0.1667, 0.0659], ["Ga", 0.0, 0.5, 0.1058], ["Ga", 0.1667, 0.8333, 0.1058], ["Ga", 0.0, 0.0, 0.1058], ["Ga", 0.1667, 0.3333, 0.1058], ["Ga", 0.3333, 0.6667, 0.1058], ["Ga", 0.3333, 0.1667, 0.1058], ["Ga", 0.5, 0.5, 0.1058], ["Ga", 0.6667, 0.8333, 0.1058], ["Ga", 0.5, 0.0, 0.1058], ["Ga", 0.6667, 0.3333, 0.1058], ["Ga", 0.8333, 0.6667, 0.1058], ["Ga", 0.8333, 0.1667, 0.1058], ["N", 0.1667, 0.6667, 0.1188], ["N", 0.3333, 1.0, 0.1188], ["N", 0.1667, 0.1667, 0.1188], ["N", 0.3333, 0.5, 0.1188], ["N", 0.5, 0.8333, 0.1188], ["N", 0.5, 0.3333, 0.1188], ["N", 0.6667, 0.6667, 0.1188], ["N", 0.8333, 1.0, 0.1188], ["N", 0.6667, 0.1667, 0.1188], ["N", 0.8333, 0.5, 0.1188], ["N", 0.0, 0.8333, 0.1188], ["N", 1.0, 0.3333, 0.1188], ["Ga", 0.1667, 0.6667, 0.1587], ["Ga", 0.3333, 1.0, 0.1587], ["Ga", 0.1667, 0.1667, 0.1587], ["Ga", 0.3333, 0.5, 0.1587], ["Ga", 0.5, 0.8333, 0.1587], ["Ga", 0.5, 0.3333, 0.1587], ["Ga", 0.6667, 0.6667, 0.1587], ["Ga", 0.8333, 1.0, 0.1587], ["Ga", 0.6667, 0.1667, 0.1587], ["Ga", 0.8333, 0.5, 0.1587], ["Ga", 0.0, 0.8333, 0.1587], ["Ga", 1.0, 0.3333, 0.1587], ["N", 0.0, 0.5, 0.1717], ["N", 0.1667, 0.8333, 0.1717], ["N", 0.0, 0.0, 0.1717], ["N", 0.1667, 0.3333, 0.1717], ["N", 0.3333, 0.6667, 0.1717], ["N", 0.3333, 0.1667, 0.1717], ["N", 0.5, 0.5, 0.1717], ["N", 0.6667, 0.8333, 0.1717], ["N", 0.5, 0.0, 0.1717], ["N", 0.6667, 0.3333, 0.1717], ["N", 0.8333, 0.6667, 0.1717], ["N", 0.8333, 0.1667, 0.1717], ["Ga", 0.0, 0.5, 0.2116], ["Ga", 0.1667, 0.8333, 0.2116], ["Ga", 0.0, 0.0, 0.2116], ["Ga", 0.1667, 0.3333, 0.2116], ["Ga", 0.3333, 0.6667, 0.2116], ["Ga", 0.3333, 0.1667, 0.2116], ["Ga", 0.5, 0.5, 0.2116], ["Ga", 0.6667, 0.8333, 0.2116], ["Ga", 0.5, 0.0, 0.2116], ["Ga", 0.6667, 0.3333, 0.2116], ["Ga", 0.8333, 0.6667, 0.2116], ["Ga", 0.8333, 0.1667, 0.2116], ["N", 0.1667, 0.6667, 0.2246], ["N", 0.3333, 1.0, 0.2246], ["N", 0.1667, 0.1667, 0.2246], ["N", 0.3333, 0.5, 0.2246], ["N", 0.5, 0.8333, 0.2246], ["N", 0.5, 0.3333, 0.2246], ["N", 0.6667, 0.6667, 0.2246], ["N", 0.8333, 1.0, 0.2246], ["N", 0.6667, 0.1667, 0.2246], ["N", 0.8333, 0.5, 0.2246], ["N", 0.0, 0.8333, 0.2246], ["N", 1.0, 0.3333, 0.2246], ["H", 0.3333, 1.0, 0.2454], ["H", 0.1667, 0.1667, 0.2454], ["H", 0.3333, 0.5, 0.2454], ["H", 0.5, 0.8333, 0.2454], ["H", 0.6667, 0.6667, 0.2454], ["H", 0.6667, 0.1667, 0.2454], ["H", 0.8333, 0.5, 0.2454], ["H", 0.0, 0.8333, 0.2454], ["H", 1.0, 0.3333, 0.2454], ["N", 0.4798, 0.0393, 0.823], ["O", 0.3386, 0.6878, 0.9609], ["O", 0.3881, 0.5857, 0.8632], ["O", 0.6715, 0.8198, 0.9611], ["La", 0.3937, 0.6312, 0.7034], ["La", 0.3106, 0.3956, 0.8326], ["O", 0.3387, 0.0862, 0.9102], ["La", 0.943, 0.4603, 0.8134], ["O", 0.1641, 0.7982, 0.9146], ["O", 0.6253, 0.4217, 0.6571], ["N", 0.284, 0.4437, 0.7353], ["La", 0.4684, 0.2578, 0.6867], ["O", 0.6027, 0.6287, 0.9075], ["O", 0.1927, 0.3679, 0.9634], ["N", 0.1281, 0.2416, 0.8589], ["O", 0.5867, 0.1611, 0.7115], ["O", 0.5791, 0.9437, 0.8895], ["O", 0.5674, 0.4269, 0.7222], ["Zr", 0.3917, 0.3308, 0.7482], ["O", 0.0305, 0.5198, 0.6095], ["La", 0.2407, 0.5789, 0.6334], ["La", 0.8322, 0.4352, 0.6379], ["O", 0.7146, 0.4675, 0.8268], ["O", 0.6151, 0.9862, 0.7607], ["Zr", 0.1055, 0.6613, 0.6875], ["O", 0.1845, 0.5039, 0.8166], ["La", 0.0573, 0.0346, 0.7016], ["N", 0.5165, 0.0634, 0.9592], ["O", 0.8052, 0.1865, 0.6106], ["O", 0.7267, 0.9818, 0.8288], ["La", 0.8887, 0.1324, 0.8643], ["O", 0.2465, 0.1583, 0.6645], ["O", 0.9226, 0.5282, 0.7178], ["La", 0.366, 0.5165, 0.9316], ["O", 0.5231, 0.5015, 0.9613], ["N", 0.3265, 0.4026, 0.6051], ["N", 0.1366, 0.5044, 0.6766], ["N", 0.9704, 0.7031, 0.8002], ["O", 0.2901, 0.1568, 0.7239], ["La", 0.4914, 0.2529, 0.942], ["La", 0.7756, 0.8701, 0.7543], ["La", 0.0404, 0.7002, 0.7539], ["N", 0.9112, 0.1234, 0.7162], ["N", 0.7829, 0.7239, 0.8549], ["La", 0.747, 0.6689, 0.9441], ["O", 0.8697, 0.1768, 0.909], ["O", 0.9915, 0.9621, 0.9613], ["N", 0.0332, 0.0405, 0.6128], ["O", 0.8471, 0.1814, 0.9621], ["O", 0.3801, 0.3764, 0.7887], ["O", 0.041, 0.4788, 0.7655], ["La", 0.7997, 0.9955, 0.6336], ["O", 0.8147, 0.6192, 0.6106], ["O", 0.2765, 0.1331, 0.9635], ["La", 0.6774, 0.0111, 0.704], ["O", 0.7407, 0.2547, 0.794], ["Zr", 0.7864, 0.6689, 0.8154], ["La", 0.5754, 0.5771, 0.6288], ["N", 0.3386, 0.8234, 0.5964], ["La", 0.3913, 0.9769, 0.7457], ["La", 0.0068, 0.7873, 0.8792], ["O", 0.1324, 0.5154, 0.9169], ["La", 0.6568, 0.4794, 0.8774], ["La", 0.4717, 0.07, 0.8753], ["La", 0.6017, 0.7756, 0.8664], ["La", 0.2164, 0.8468, 0.8203], ["O", 0.2195, 0.9858, 0.8585], ["O", 0.4297, 0.2844, 0.8578], ["La", 0.0402, 0.1759, 0.9386], ["O", 0.6368, 0.7798, 0.7163], ["N", 0.9273, 0.6302, 0.6641], ["La", 0.8526, 0.3697, 0.9289], ["O", 0.4371, 0.6035, 0.6586], ["O", 0.6353, 0.2786, 0.901], ["Zr", 0.2329, 0.1914, 0.6248], ["O", 0.9178, 0.3455, 0.8544], ["O", 0.6176, 0.0092, 0.6598], ["N", 0.0549, 0.9973, 0.9054], ["N", 0.6394, 0.7991, 0.6113], ["La", 0.518, 0.2663, 0.8105], ["O", 0.2198, 0.7882, 0.6533], ["La", 0.708, 0.32, 0.7457], ["La", 0.0121, 0.8124, 0.6338], ["Zr", 0.1663, 0.6715, 0.9442], ["La", 0.648, 0.9917, 0.937], ["La", 0.4212, 0.9709, 0.6351], ["O", 0.147, 0.8209, 0.9662], ["La", 0.1446, 0.5096, 0.8702], ["O", 0.8428, 0.5836, 0.9094], ["O", 0.2799, 0.303, 0.9127], ["O", 0.001, 0.5242, 0.964], ["Zr", 0.6384, 0.0466, 0.8021], ["Zr", 0.1701, 0.967, 0.9368], ["O", 0.8933, 0.875, 0.6664], ["La", 0.2821, 0.5898, 0.7752], ["O", 0.7119, 0.3974, 0.9623], ["N", 0.3561, 0.122, 0.61], ["N", 0.2676, 0.8003, 0.7767], ["N", 0.2663, 0.7553, 0.7168], ["La", 0.7849, 0.6565, 0.697], ["N", 0.9357, 0.8251, 0.7287], ["O", 0.6813, 0.7152, 0.7879], ["La", 0.0478, 0.3715, 0.7223], ["N", 0.4954, 0.2236, 0.7643], ["O", 0.0943, 0.6648, 0.8513], ["Zr", 0.2227, 0.1539, 0.8821]]}, "structure_after_r2scan": {"lattice_angstrom": [[9.567, 5.524, 0.0], [-9.567, 5.524, 0.0], [0.0, 0.0, 49.099]], "sites_fractional": [["Ga", 0.0014, 0.4971, 0.5719], ["Ga", 0.1837, 0.8288, 0.5716], ["Ga", 0.0059, 0.0085, 0.5751], ["Ga", 0.184, 0.3422, 0.5728], ["Ga", 0.3364, 0.6855, 0.5689], ["Ga", 0.3368, 0.1552, 0.5722], ["Ga", 0.4738, 0.486, 0.5702], ["Ga", 0.6669, 0.8296, 0.5739], ["Ga", 0.4836, 0.9782, 0.57], ["Ga", 0.6618, 0.3266, 0.5641], ["Ga", 0.8246, 0.6556, 0.5729], ["Ga", 0.8322, 0.1691, 0.574], ["N", 0.1585, 0.6585, 0.5559], ["N", 0.3322, 0.9968, 0.5554], ["N", 0.1749, 0.1698, 0.5589], ["N", 0.3296, 0.513, 0.5559], ["N", 0.511, 0.8338, 0.5556], ["N", 0.4956, 0.3303, 0.5583], ["N", 0.6575, 0.6542, 0.5597], ["N", 0.836, 0.0013, 0.56], ["N", 0.6576, 0.1563, 0.559], ["N", 0.8319, 0.4933, 0.5583], ["N", 0.0024, 0.8293, 0.5629], ["N", 0.0054, 0.3309, 0.5603], ["Ga", 0.1657, 0.6658, 0.5175], ["Ga", 0.333, 0.9998, 0.5172], ["Ga", 0.167, 0.1667, 0.5194], ["Ga", 0.332, 0.5017, 0.5174], ["Ga", 0.5021, 0.8332, 0.5173], ["Ga", 0.4974, 0.3328, 0.5178], ["Ga", 0.665, 0.6658, 0.5196], ["Ga", 0.8337, 0.9999, 0.5201], ["Ga", 0.6657, 0.1624, 0.5183], ["Ga", 0.8357, 0.5016, 0.5181], ["Ga", 0.0015, 0.834, 0.5206], ["Ga", 0.0017, 0.3329, 0.5198], ["N", 0.0, 0.5, 0.5055], ["N", 0.1667, 0.8333, 0.5055], ["N", 0.0, 0.0, 0.5055], ["N", 0.1667, 0.3333, 0.5055], ["N", 0.3333, 0.6667, 0.5055], ["N", 0.3333, 0.1667, 0.5055], ["N", 0.5, 0.5, 0.5055], ["N", 0.6667, 0.8333, 0.5055], ["N", 0.5, 0.0, 0.5055], ["N", 0.6667, 0.3333, 0.5055], ["N", 0.8333, 0.6667, 0.5055], ["N", 0.8333, 0.1667, 0.5055], ["Ga", 0.0, 0.5, 0.4657], ["Ga", 0.1667, 0.8333, 0.4657], ["Ga", 0.0, 0.0, 0.4657], ["Ga", 0.1667, 0.3333, 0.4657], ["Ga", 0.3333, 0.6667, 0.4657], ["Ga", 0.3333, 0.1667, 0.4657], ["Ga", 0.5, 0.5, 0.4657], ["Ga", 0.6667, 0.8333, 0.4657], ["Ga", 0.5, 0.0, 0.4657], ["Ga", 0.6667, 0.3333, 0.4657], ["Ga", 0.8333, 0.6667, 0.4657], ["Ga", 0.8333, 0.1667, 0.4657], ["N", 0.1667, 0.6667, 0.4526], ["N", 0.3333, 1.0, 0.4526], ["N", 0.1667, 0.1667, 0.4526], ["N", 0.3333, 0.5, 0.4526], ["N", 0.5, 0.8333, 0.4526], ["N", 0.5, 0.3333, 0.4526], ["N", 0.6667, 0.6667, 0.4526], ["N", 0.8333, 1.0, 0.4526], ["N", 0.6667, 0.1667, 0.4526], ["N", 0.8333, 0.5, 0.4526], ["N", 0.0, 0.8333, 0.4526], ["N", 1.0, 0.3333, 0.4526], ["Ga", 0.1667, 0.6667, 0.4128], ["Ga", 0.3333, 1.0, 0.4128], ["Ga", 0.1667, 0.1667, 0.4128], ["Ga", 0.3333, 0.5, 0.4128], ["Ga", 0.5, 0.8333, 0.4128], ["Ga", 0.5, 0.3333, 0.4128], ["Ga", 0.6667, 0.6667, 0.4128], ["Ga", 0.8333, 1.0, 0.4128], ["Ga", 0.6667, 0.1667, 0.4128], ["Ga", 0.8333, 0.5, 0.4128], ["Ga", 0.0, 0.8333, 0.4128], ["Ga", 1.0, 0.3333, 0.4128], ["N", 0.0, 0.5, 0.3997], ["N", 0.1667, 0.8333, 0.3997], ["N", 0.0, 0.0, 0.3997], ["N", 0.1667, 0.3333, 0.3997], ["N", 0.3333, 0.6667, 0.3997], ["N", 0.3333, 0.1667, 0.3997], ["N", 0.5, 0.5, 0.3997], ["N", 0.6667, 0.8333, 0.3997], ["N", 0.5, 0.0, 0.3997], ["N", 0.6667, 0.3333, 0.3997], ["N", 0.8333, 0.6667, 0.3997], ["N", 0.8333, 0.1667, 0.3997], ["Ga", 0.0, 0.5, 0.3599], ["Ga", 0.1667, 0.8333, 0.3599], ["Ga", 0.0, 0.0, 0.3599], ["Ga", 0.1667, 0.3333, 0.3599], ["Ga", 0.3333, 0.6667, 0.3599], ["Ga", 0.3333, 0.1667, 0.3599], ["Ga", 0.5, 0.5, 0.3599], ["Ga", 0.6667, 0.8333, 0.3599], ["Ga", 0.5, 0.0, 0.3599], ["Ga", 0.6667, 0.3333, 0.3599], ["Ga", 0.8333, 0.6667, 0.3599], ["Ga", 0.8333, 0.1667, 0.3599], ["N", 0.1667, 0.6667, 0.3468], ["N", 0.3333, 1.0, 0.3468], ["N", 0.1667, 0.1667, 0.3468], ["N", 0.3333, 0.5, 0.3468], ["N", 0.5, 0.8333, 0.3468], ["N", 0.5, 0.3333, 0.3468], ["N", 0.6667, 0.6667, 0.3468], ["N", 0.8333, 1.0, 0.3468], ["N", 0.6667, 0.1667, 0.3468], ["N", 0.8333, 0.5, 0.3468], ["N", 0.0, 0.8333, 0.3468], ["N", 1.0, 0.3333, 0.3468], ["H", 0.3333, 1.0, 0.326], ["H", 0.1667, 0.1667, 0.326], ["H", 0.3333, 0.5, 0.326], ["H", 0.5, 0.8333, 0.326], ["H", 0.6667, 0.6667, 0.326], ["H", 0.6667, 0.1667, 0.326], ["H", 0.8333, 0.5, 0.326], ["H", 0.0, 0.8333, 0.326], ["H", 1.0, 0.3333, 0.326], ["Ga", 0.0004, 0.502, 0.0012], ["Ga", 0.1675, 0.8347, 0.0032], ["Ga", 0.997, 0.9978, 0.999], ["Ga", 0.1695, 0.341, 1.0], ["Ga", 0.3385, 0.6746, 0.9992], ["Ga", 0.3201, 0.1592, 0.0008], ["Ga", 0.4975, 0.4971, 0.999], ["Ga", 0.6668, 0.8374, 0.9988], ["Ga", 0.5003, 0.0154, 0.9961], ["Ga", 0.6711, 0.3388, 0.9983], ["Ga", 0.8363, 0.6679, 0.0098], ["Ga", 0.8336, 0.1713, 0.9997], ["N", 0.1693, 0.6672, 0.0137], ["N", 0.3325, 0.0014, 0.014], ["N", 0.1595, 0.1682, 0.0134], ["N", 0.3388, 0.5078, 0.0129], ["N", 0.5026, 0.8429, 0.0116], ["N", 0.4961, 0.3293, 0.0116], ["N", 0.666, 0.6669, 0.0126], ["N", 0.8329, 0.0015, 0.0126], ["N", 0.6698, 0.1747, 0.013], ["N", 0.8344, 0.5006, 0.0148], ["N", 0.001, 0.8368, 0.015], ["N", 0.0013, 0.3371, 0.0134], ["Ga", 0.1677, 0.6661, 0.0531], ["Ga", 0.3353, 0.0011, 0.053], ["Ga", 0.1656, 0.1671, 0.0527], ["Ga", 0.3337, 0.5012, 0.0525], ["Ga", 0.5001, 0.8357, 0.0516], ["Ga", 0.4996, 0.3322, 0.0519], ["Ga", 0.6634, 0.6669, 0.0534], ["Ga", 0.8335, 0.0007, 0.0522], ["Ga", 0.6667, 0.167, 0.0521], ["Ga", 0.8331, 0.4967, 0.0543], ["Ga", 0.0026, 0.8368, 0.0545], ["Ga", 1.0, 0.3329, 0.0527], ["N", 0.0, 0.5, 0.0659], ["N", 0.1667, 0.8333, 0.0659], ["N", 0.0, 0.0, 0.0659], ["N", 0.1667, 0.3333, 0.0659], ["N", 0.3333, 0.6667, 0.0659], ["N", 0.3333, 0.1667, 0.0659], ["N", 0.5, 0.5, 0.0659], ["N", 0.6667, 0.8333, 0.0659], ["N", 0.5, 0.0, 0.0659], ["N", 0.6667, 0.3333, 0.0659], ["N", 0.8333, 0.6667, 0.0659], ["N", 0.8333, 0.1667, 0.0659], ["Ga", 0.0, 0.5, 0.1058], ["Ga", 0.1667, 0.8333, 0.1058], ["Ga", 0.0, 0.0, 0.1058], ["Ga", 0.1667, 0.3333, 0.1058], ["Ga", 0.3333, 0.6667, 0.1058], ["Ga", 0.3333, 0.1667, 0.1058], ["Ga", 0.5, 0.5, 0.1058], ["Ga", 0.6667, 0.8333, 0.1058], ["Ga", 0.5, 0.0, 0.1058], ["Ga", 0.6667, 0.3333, 0.1058], ["Ga", 0.8333, 0.6667, 0.1058], ["Ga", 0.8333, 0.1667, 0.1058], ["N", 0.1667, 0.6667, 0.1188], ["N", 0.3333, 1.0, 0.1188], ["N", 0.1667, 0.1667, 0.1188], ["N", 0.3333, 0.5, 0.1188], ["N", 0.5, 0.8333, 0.1188], ["N", 0.5, 0.3333, 0.1188], ["N", 0.6667, 0.6667, 0.1188], ["N", 0.8333, 1.0, 0.1188], ["N", 0.6667, 0.1667, 0.1188], ["N", 0.8333, 0.5, 0.1188], ["N", 0.0, 0.8333, 0.1188], ["N", 1.0, 0.3333, 0.1188], ["Ga", 0.1667, 0.6667, 0.1587], ["Ga", 0.3333, 1.0, 0.1587], ["Ga", 0.1667, 0.1667, 0.1587], ["Ga", 0.3333, 0.5, 0.1587], ["Ga", 0.5, 0.8333, 0.1587], ["Ga", 0.5, 0.3333, 0.1587], ["Ga", 0.6667, 0.6667, 0.1587], ["Ga", 0.8333, 1.0, 0.1587], ["Ga", 0.6667, 0.1667, 0.1587], ["Ga", 0.8333, 0.5, 0.1587], ["Ga", 0.0, 0.8333, 0.1587], ["Ga", 1.0, 0.3333, 0.1587], ["N", 0.0, 0.5, 0.1717], ["N", 0.1667, 0.8333, 0.1717], ["N", 0.0, 0.0, 0.1717], ["N", 0.1667, 0.3333, 0.1717], ["N", 0.3333, 0.6667, 0.1717], ["N", 0.3333, 0.1667, 0.1717], ["N", 0.5, 0.5, 0.1717], ["N", 0.6667, 0.8333, 0.1717], ["N", 0.5, 0.0, 0.1717], ["N", 0.6667, 0.3333, 0.1717], ["N", 0.8333, 0.6667, 0.1717], ["N", 0.8333, 0.1667, 0.1717], ["Ga", 0.0, 0.5, 0.2116], ["Ga", 0.1667, 0.8333, 0.2116], ["Ga", 0.0, 0.0, 0.2116], ["Ga", 0.1667, 0.3333, 0.2116], ["Ga", 0.3333, 0.6667, 0.2116], ["Ga", 0.3333, 0.1667, 0.2116], ["Ga", 0.5, 0.5, 0.2116], ["Ga", 0.6667, 0.8333, 0.2116], ["Ga", 0.5, 0.0, 0.2116], ["Ga", 0.6667, 0.3333, 0.2116], ["Ga", 0.8333, 0.6667, 0.2116], ["Ga", 0.8333, 0.1667, 0.2116], ["N", 0.1667, 0.6667, 0.2246], ["N", 0.3333, 1.0, 0.2246], ["N", 0.1667, 0.1667, 0.2246], ["N", 0.3333, 0.5, 0.2246], ["N", 0.5, 0.8333, 0.2246], ["N", 0.5, 0.3333, 0.2246], ["N", 0.6667, 0.6667, 0.2246], ["N", 0.8333, 1.0, 0.2246], ["N", 0.6667, 0.1667, 0.2246], ["N", 0.8333, 0.5, 0.2246], ["N", 0.0, 0.8333, 0.2246], ["N", 1.0, 0.3333, 0.2246], ["H", 0.3333, 1.0, 0.2454], ["H", 0.1667, 0.1667, 0.2454], ["H", 0.3333, 0.5, 0.2454], ["H", 0.5, 0.8333, 0.2454], ["H", 0.6667, 0.6667, 0.2454], ["H", 0.6667, 0.1667, 0.2454], ["H", 0.8333, 0.5, 0.2454], ["H", 0.0, 0.8333, 0.2454], ["H", 1.0, 0.3333, 0.2454], ["N", 0.4599, 0.0319, 0.8242], ["O", 0.3305, 0.6861, 0.9608], ["O", 0.3764, 0.5882, 0.8638], ["O", 0.6672, 0.8208, 0.9615], ["La", 0.3715, 0.6284, 0.7039], ["La", 0.2921, 0.3972, 0.8328], ["O", 0.3248, 0.0797, 0.9105], ["La", 0.9233, 0.4656, 0.8136], ["O", 0.1468, 0.7917, 0.9147], ["O", 0.6016, 0.4318, 0.6587], ["N", 0.2604, 0.4396, 0.7366], ["La", 0.4527, 0.2578, 0.6879], ["O", 0.5892, 0.6234, 0.9078], ["O", 0.1842, 0.3637, 0.9634], ["N", 0.1144, 0.2452, 0.8605], ["O", 0.5735, 0.1624, 0.7118], ["O", 0.561, 0.9375, 0.8904], ["O", 0.5458, 0.4263, 0.7234], ["Zr", 0.3676, 0.3267, 0.7489], ["O", 0.0121, 0.5224, 0.6091], ["La", 0.2147, 0.5725, 0.6341], ["La", 0.8074, 0.4351, 0.6372], ["O", 0.6896, 0.4642, 0.8265], ["O", 0.5943, 0.982, 0.7608], ["Zr", 0.0815, 0.6541, 0.6876], ["O", 0.1657, 0.5069, 0.8174], ["La", 0.0359, 0.0314, 0.7024], ["N", 0.5119, 0.0656, 0.9595], ["O", 0.8076, 0.1966, 0.6099], ["O", 0.7142, 0.9852, 0.8287], ["La", 0.8744, 0.1468, 0.8638], ["O", 0.2351, 0.1496, 0.6641], ["O", 0.9029, 0.5322, 0.7172], ["La", 0.356, 0.5147, 0.9304], ["O", 0.5104, 0.4978, 0.9615], ["N", 0.3229, 0.404, 0.6053], ["N", 0.113, 0.4981, 0.6772], ["N", 0.9415, 0.6997, 0.7991], ["O", 0.2679, 0.155, 0.7243], ["La", 0.479, 0.2548, 0.9411], ["La", 0.747, 0.8605, 0.7554], ["La", 0.0195, 0.7016, 0.7533], ["N", 0.8911, 0.1223, 0.716], ["N", 0.7657, 0.7208, 0.8549], ["La", 0.7339, 0.6634, 0.9433], ["O", 0.8522, 0.1732, 0.9093], ["O", 0.9881, 0.9648, 0.962], ["N", 0.0319, 0.0471, 0.613], ["O", 0.8401, 0.178, 0.9626], ["O", 0.3469, 0.3534, 0.7896], ["O", 0.0167, 0.4798, 0.7663], ["La", 0.8, 0.0121, 0.6347], ["O", 0.7953, 0.6132, 0.6099], ["O", 0.2714, 0.1284, 0.9642], ["La", 0.66, 0.0072, 0.7037], ["O", 0.7209, 0.2495, 0.7958], ["Zr", 0.7592, 0.6643, 0.8152], ["La", 0.5628, 0.5907, 0.6301], ["N", 0.3345, 0.8208, 0.597], ["La", 0.3732, 0.9759, 0.7453], ["La", 0.9887, 0.7898, 0.8794], ["O", 0.1244, 0.5119, 0.9171], ["La", 0.6406, 0.4758, 0.8769], ["La", 0.4569, 0.0646, 0.8758], ["La", 0.5896, 0.7799, 0.865], ["La", 0.1924, 0.857, 0.8192], ["O", 0.2008, 0.9897, 0.8584], ["O", 0.4126, 0.2844, 0.8582], ["La", 0.0294, 0.1753, 0.9377], ["O", 0.6128, 0.7731, 0.7169], ["N", 0.9051, 0.6262, 0.6637], ["La", 0.8409, 0.3703, 0.9278], ["O", 0.4192, 0.6211, 0.658], ["O", 0.6213, 0.2739, 0.901], ["Zr", 0.2321, 0.1931, 0.6248], ["O", 0.9069, 0.3629, 0.8566], ["O", 0.6095, 0.0215, 0.6589], ["N", 0.0444, 0.9977, 0.9063], ["N", 0.6531, 0.8154, 0.6115], ["La", 0.4948, 0.2571, 0.811], ["O", 0.1948, 0.7804, 0.6528], ["La", 0.6876, 0.3187, 0.7466], ["La", 0.9899, 0.8098, 0.6344], ["Zr", 0.1566, 0.6684, 0.9439], ["La", 0.6386, 0.9893, 0.9371], ["La", 0.4033, 0.9633, 0.6366], ["O", 0.1431, 0.8196, 0.9665], ["La", 0.1365, 0.5281, 0.8698], ["O", 0.8304, 0.5788, 0.909], ["O", 0.2805, 0.3003, 0.9137], ["O", 0.9922, 0.5232, 0.9642], ["Zr", 0.6174, 0.0415, 0.802], ["Zr", 0.1598, 0.9642, 0.937], ["O", 0.8729, 0.8748, 0.6667], ["La", 0.2602, 0.5928, 0.7755], ["O", 0.7026, 0.3993, 0.9623], ["N", 0.356, 0.124, 0.61], ["N", 0.2458, 0.8017, 0.7766], ["N", 0.2485, 0.754, 0.7157], ["La", 0.7627, 0.6518, 0.6976], ["N", 0.9116, 0.8246, 0.7294], ["O", 0.6422, 0.7058, 0.7896], ["La", 0.025, 0.3685, 0.7231], ["N", 0.4762, 0.2183, 0.7645], ["O", 0.0822, 0.6788, 0.8505], ["Zr", 0.2103, 0.1547, 0.882]]}, "definitions": "The barrier for holes is the channel's valence edge less the insulator's, and that for electrons is the insulator's conduction edge less the channel's. By our own rule, the glass's valence edge passes over one filled level for every 20 anions, which in oxides usually puts it 0.2 to 0.7 eV under the highest, and with nitrogen can put it further. Its conduction edge passes over up to as many empty levels that are spread over fewer than ten atoms.", "run_times": ["r²SCAN and HSE06 on the channel's crystal (4 atoms): 11 s on 16 vCPUs (Intel Xeon).", "melt, quench and vibrations of the glass with PET-MAD, 6 runs (96 atoms): 1,643 to 3,954 s each on 4 vCPUs (AMD EPYC).", "r²SCAN relaxation of the glass in the DFT code, 6 runs (96 atoms): 347 to 2,919 s each on 16 vCPUs (AMD EPYC, Intel Xeon).", "levels of the glass in the DFT code, once with HSE06 and twice with dielectric-dependent PBE0, 6 runs (96 atoms): 234 to 746 s each on 16 vCPUs (AMD EPYC, Intel Xeon).", "melt and quench of the insulator on the channel with PET-MAD, 10 runs (274 atoms): 564 to 1,805 s each on 16 vCPUs (AMD EPYC, Intel Xeon).", "r²SCAN relaxation of the stack in the DFT code, 10 runs (364 atoms): 614 to 1,422 s each on 16 vCPUs (AMD EPYC, Intel Xeon)."]}